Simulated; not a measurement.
{"series": "A free film of a compound in the phase antipolar orthorhombic (Pbca) with (010) faces, 6 layers of cations thick, at its crystal's own lattice, bare", "what_changes": "the compound", "about": "These values are gathered from the members' own records, and the series may have further members that aren't given here. A pair of members is compared in the methods that have both. The methods disagree on it if two put it in opposite orders, each by more than any stated margin, and it's otherwise too close to tell if one is within that margin. Signs are counted likewise. A percentage is null where the mean size is within the margin. Agreement between methods doesn't show that they're right.", "quantities": [{"quantity": "the mean surface energy of its two faces, in J/m²", "methods_and_checks": ["Single points, in VASP unless another code is named, on r²SCAN+rVV10 structures that the learned potential PET-MAD searched, at 0 K with static nuclei. One-shot HSE06 is HSE06's energy and levels on r²SCAN+rVV10's orbitals, without self-consistency. r²SCAN+rVV10's bare surface energies, as means over Wulff shapes, against 17 measured on oxides, nearly all by calorimetry on powders: 28% off on average (our mark is 25%), and 7 are too large in size; the changes between them are 79% off (mark 50%), and 37 of 49 go the right way. This missed our marks. The measurements disagree too: monoclinic ZrO2 has 3.45 J/m² by its heat of solution (Radha et al., 2009), and 1.93 by that of adsorbing water (Drazin and Castro, 2015). r²SCAN+rVV10's shifts of the outer atoms, against 18 from diffraction on TiO2, Al2O3, MgO and ZnO: 64% off on average (our mark is 40%), and 12 are too large in size; 16 of 18 have the right sign. This missed our marks. A search with twice the effort, from another seed, found a lower form, by over 0.02 J/m², in 0 of 40 bare films that keep their phase. The largest gain was 0.00 J/m², or 0% of their mean surface energy. The records give the forms so found, but a film with no such start may have missed as much."], "members": [{"member": "HfO2", "note": "A film that we count as having left this phase is 0.07 J/m² lower in r²SCAN+rVV10.", "r²SCAN+rVV10": 2.228, "r²SCAN": 1.952, "PBEsol": 1.812, "LDA": 2.034, "one-shot HSE06": 1.76}, {"member": "ZrO2", "note": "A film that we count as having left this phase is 0.05 J/m² lower in r²SCAN+rVV10.", "r²SCAN+rVV10": 1.975, "r²SCAN": 1.72, "PBEsol": 1.575, "LDA": 1.799, "one-shot HSE06": 1.545}, {"member": "Hf0.5Zr0.5O2", "note": "A film that we count as having left this phase is 0.06 J/m² lower in r²SCAN+rVV10.", "r²SCAN+rVV10": 2.09, "r²SCAN": 1.826, "PBEsol": 1.698, "LDA": 1.932, "one-shot HSE06": 1.659}], "agreement": {"margin": 0.02, "all methods": {"on_each_member's_sign": {"agree": 3, "disagree": 0}, "on_each_pair's_order": {"agree": 3, "disagree": 0}}, "r²SCAN against r²SCAN+rVV10": {"on_each_member's_sign": {"agree": 3, "disagree": 0}, "on_each_pair's_order": {"agree": 3, "disagree": 0}, "mean_difference": -0.265, "mean_absolute_difference_as_percent_of_the_mean_size": 12.6, "mean_absolute_difference_in_changes_between_members_as_percent_of_their_mean_size": 8.3}, "PBEsol against r²SCAN+rVV10": {"on_each_member's_sign": {"agree": 3, "disagree": 0}, "on_each_pair's_order": {"agree": 3, "disagree": 0}, "mean_difference": -0.403, "mean_absolute_difference_as_percent_of_the_mean_size": 19.2, "mean_absolute_difference_in_changes_between_members_as_percent_of_their_mean_size": 9.5}, "LDA against r²SCAN+rVV10": {"on_each_member's_sign": {"agree": 3, "disagree": 0}, "on_each_pair's_order": {"agree": 3, "disagree": 0}, "mean_difference": -0.176, "mean_absolute_difference_as_percent_of_the_mean_size": 8.4, "mean_absolute_difference_in_changes_between_members_as_percent_of_their_mean_size": 14.2}, "one-shot HSE06 against r²SCAN+rVV10": {"on_each_member's_sign": {"agree": 3, "disagree": 0}, "on_each_pair's_order": {"agree": 3, "disagree": 0}, "mean_difference": -0.443, "mean_absolute_difference_as_percent_of_the_mean_size": 21.1, "mean_absolute_difference_in_changes_between_members_as_percent_of_their_mean_size": 15.0}}}, {"quantity": "the film's energy over the compound's usual crystal, in meV per cation", "methods_and_checks": ["Single points, in VASP unless another code is named, on r²SCAN+rVV10 structures that the learned potential PET-MAD searched, at 0 K with static nuclei. One-shot HSE06 is HSE06's energy and levels on r²SCAN+rVV10's orbitals, without self-consistency. r²SCAN+rVV10's bare surface energies, as means over Wulff shapes, against 17 measured on oxides, nearly all by calorimetry on powders: 28% off on average (our mark is 25%), and 7 are too large in size; the changes between them are 79% off (mark 50%), and 37 of 49 go the right way. This missed our marks. The measurements disagree too: monoclinic ZrO2 has 3.45 J/m² by its heat of solution (Radha et al., 2009), and 1.93 by that of adsorbing water (Drazin and Castro, 2015). r²SCAN+rVV10's shifts of the outer atoms, against 18 from diffraction on TiO2, Al2O3, MgO and ZnO: 64% off on average (our mark is 40%), and 12 are too large in size; 16 of 18 have the right sign. This missed our marks. A search with twice the effort, from another seed, found a lower form, by over 0.02 J/m², in 0 of 40 bare films that keep their phase. The largest gain was 0.00 J/m², or 0% of their mean surface energy. The records give the forms so found, but a film with no such start may have missed as much."], "members": [{"member": "HfO2", "note": "A film that we count as having left this phase is 0.07 J/m² lower in r²SCAN+rVV10.", "r²SCAN+rVV10": 606.9, "r²SCAN": 554.8, "PBEsol": 516.4, "LDA": 561.1, "one-shot HSE06": 517.4}, {"member": "ZrO2", "note": "A film that we count as having left this phase is 0.05 J/m² lower in r²SCAN+rVV10.", "r²SCAN+rVV10": 547.0, "r²SCAN": 497.8, "PBEsol": 460.5, "LDA": 505.4, "one-shot HSE06": 465.9}, {"member": "Hf0.5Zr0.5O2", "note": "A film that we count as having left this phase is 0.06 J/m² lower in r²SCAN+rVV10.", "r²SCAN+rVV10": 573.3, "r²SCAN": 522.8, "PBEsol": 489.0, "LDA": 536.7, "one-shot HSE06": 492.8}], "agreement": {"margin": 3.0, "all methods": {"on_each_member's_sign": {"agree": 3, "disagree": 0}, "on_each_pair's_order": {"agree": 3, "disagree": 0}}, "r²SCAN against r²SCAN+rVV10": {"on_each_member's_sign": {"agree": 3, "disagree": 0}, "on_each_pair's_order": {"agree": 3, "disagree": 0}, "mean_difference": -50.6, "mean_absolute_difference_as_percent_of_the_mean_size": 8.8, "mean_absolute_difference_in_changes_between_members_as_percent_of_their_mean_size": 4.8}, "PBEsol against r²SCAN+rVV10": {"on_each_member's_sign": {"agree": 3, "disagree": 0}, "on_each_pair's_order": {"agree": 3, "disagree": 0}, "mean_difference": -87.1, "mean_absolute_difference_as_percent_of_the_mean_size": 15.1, "mean_absolute_difference_in_changes_between_members_as_percent_of_their_mean_size": 10.4}, "LDA against r²SCAN+rVV10": {"on_each_member's_sign": {"agree": 3, "disagree": 0}, "on_each_pair's_order": {"agree": 3, "disagree": 0}, "mean_difference": -41.3, "mean_absolute_difference_as_percent_of_the_mean_size": 7.2, "mean_absolute_difference_in_changes_between_members_as_percent_of_their_mean_size": 15.4}, "one-shot HSE06 against r²SCAN+rVV10": {"on_each_member's_sign": {"agree": 3, "disagree": 0}, "on_each_pair's_order": {"agree": 3, "disagree": 0}, "mean_difference": -83.7, "mean_absolute_difference_as_percent_of_the_mean_size": 14.5, "mean_absolute_difference_in_changes_between_members_as_percent_of_their_mean_size": 15.0}}}, {"quantity": "the film's gap, in eV", "methods_and_checks": ["Single points, in VASP unless another code is named, on r²SCAN+rVV10 structures that the learned potential PET-MAD searched, at 0 K with static nuclei. One-shot HSE06 is HSE06's energy and levels on r²SCAN+rVV10's orbitals, without self-consistency. The crystals' ionisation energies in HSE06, one-shot or self-consistent, against 9 from photoemission on oxides and GaN: 7% off on average (our mark is 10%), and 3 are too large in size; the changes between them are 71% off (mark 50%), and 24 of 27 go the right way. This missed our marks. A search with twice the effort, from another seed, found a lower form, by over 0.02 J/m², in 0 of 40 bare films that keep their phase. The largest gain was 0.00 J/m², or 0% of their mean surface energy. The records give the forms so found, but a film with no such start may have missed as much. One-shot gaps are wider than self-consistent ones by 10% in TiO2, 32% in CeO2, and within 5% of them in our other compounds that had both."], "members": [{"member": "HfO2", "note": "A film that we count as having left this phase is 0.07 J/m² lower in r²SCAN+rVV10.", "r²SCAN+rVV10": 3.99, "one-shot HSE06": 5.26}, {"member": "ZrO2", "note": "A film that we count as having left this phase is 0.05 J/m² lower in r²SCAN+rVV10.", "r²SCAN+rVV10": 3.62, "one-shot HSE06": 4.85}, {"member": "Hf0.5Zr0.5O2", "note": "A film that we count as having left this phase is 0.06 J/m² lower in r²SCAN+rVV10.", "r²SCAN+rVV10": 3.53, "one-shot HSE06": 4.74}], "agreement": {"margin": 0.05, "one-shot HSE06 against r²SCAN+rVV10": {"on_each_member's_sign": {"agree": 3, "disagree": 0}, "on_each_pair's_order": {"agree": 3, "disagree": 0}, "mean_difference": 1.24, "mean_absolute_difference_as_percent_of_the_mean_size": 33.3, "mean_absolute_difference_in_changes_between_members_as_percent_of_their_mean_size": 13.0}}}, {"quantity": "the crystal's ionisation energy through the film's faces, as their mean, in eV", "methods_and_checks": ["Single points, in VASP unless another code is named, on r²SCAN+rVV10 structures that the learned potential PET-MAD searched, at 0 K with static nuclei. One-shot HSE06 is HSE06's energy and levels on r²SCAN+rVV10's orbitals, without self-consistency. The crystals' ionisation energies in HSE06, one-shot or self-consistent, against 9 from photoemission on oxides and GaN: 7% off on average (our mark is 10%), and 3 are too large in size; the changes between them are 71% off (mark 50%), and 24 of 27 go the right way. This missed our marks. A search with twice the effort, from another seed, found a lower form, by over 0.02 J/m², in 0 of 40 bare films that keep their phase. The largest gain was 0.00 J/m², or 0% of their mean surface energy. The records give the forms so found, but a film with no such start may have missed as much. One-shot gaps are wider than self-consistent ones by 10% in TiO2, 32% in CeO2, and within 5% of them in our other compounds that had both."], "members": [{"member": "HfO2", "note": "A film that we count as having left this phase is 0.07 J/m² lower in r²SCAN+rVV10.", "r²SCAN+rVV10": 9.29, "one-shot HSE06": 10.05}, {"member": "ZrO2", "note": "A film that we count as having left this phase is 0.05 J/m² lower in r²SCAN+rVV10.", "r²SCAN+rVV10": 8.93, "one-shot HSE06": 9.68}, {"member": "Hf0.5Zr0.5O2", "note": "A film that we count as having left this phase is 0.06 J/m² lower in r²SCAN+rVV10.", "r²SCAN+rVV10": 8.66, "one-shot HSE06": 9.41}], "agreement": {"margin": 0.05, "one-shot HSE06 against r²SCAN+rVV10": {"on_each_member's_sign": {"agree": 3, "disagree": 0}, "on_each_pair's_order": {"agree": 3, "disagree": 0}, "mean_difference": 0.753, "mean_absolute_difference_as_percent_of_the_mean_size": 8.4, "mean_absolute_difference_in_changes_between_members_as_percent_of_their_mean_size": 1.6}}}, {"quantity": "the mean surface stress, in N/m", "methods_and_checks": ["Single points, in VASP unless another code is named, on r²SCAN+rVV10 structures that the learned potential PET-MAD searched, at 0 K with static nuclei. One-shot HSE06 is HSE06's energy and levels on r²SCAN+rVV10's orbitals, without self-consistency. It hasn't been checked against measurements. A search with twice the effort, from another seed, found a lower form, by over 0.02 J/m², in 0 of 40 bare films that keep their phase. The largest gain was 0.00 J/m², or 0% of their mean surface energy. The records give the forms so found, but a film with no such start may have missed as much."], "members": [{"member": "HfO2", "note": "A film that we count as having left this phase is 0.07 J/m² lower in r²SCAN+rVV10.", "r²SCAN+rVV10": -3.43}, {"member": "ZrO2", "note": "A film that we count as having left this phase is 0.05 J/m² lower in r²SCAN+rVV10.", "r²SCAN+rVV10": -3.31}, {"member": "Hf0.5Zr0.5O2", "note": "A film that we count as having left this phase is 0.06 J/m² lower in r²SCAN+rVV10.", "r²SCAN+rVV10": -2.0}]}]}